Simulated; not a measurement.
{"formula": "LaIr2SnP", "space_group": "P4/nmm", "property": "Mössbauer parameters", "of": {"nucleus": "119Sn"}, "method": {"name": "r²SCAN", "program": "dft", "known_error": "In our tests its isomer shifts missed 27 measured ones by 0.12 mm/s on average, and its splittings were typically a quarter off, and too large for tin(II)."}, "notes": ["The parameters are for atoms at rest. Velocities are for the γ ray of 23.87 keV. The splitting has the sign of eQVzz, for the excited level's tabulated quadrupole moment Q of −132 mb (Stone, IAEA, INDC(NDS)-0833, 2021).", "The isomer shift is against CaSnO₃ or SnO₂, from the density at the nucleus by a straight line that is fitted to the measured shifts of 27 sites. How well it ranks similar crystals hasn't been tested.", "Spin–orbit coupling is left out, which can move the gradients at and beside Ir and Sn. In our tests it moved some heavy elements' by next to nothing, and Bi's in Bi₂Se₃ by over half."], "structure": {"origin_choice": 2, "cell": {"a": 4.403, "c": 10.144}, "sites": [["La", "2c", 0.25, 0.25, 0.275], ["Ir", "2a", 0.75, 0.25, 0], ["Ir", "2c", 0.25, 0.25, 0.593], ["Sn", "2c", 0.25, 0.25, 0.8584], ["P", "2b", 0.75, 0.25, 0.5]], "relaxed_in": "r²SCAN", "starting_structure": "a calculated one from the Open Quantum Materials Database"}, "values": {"sites": {"Sn": {"isomer_shift_mm_per_s": 1.54, "quadrupole_splitting_mm_per_s": 0.27, "Vzz_1e21_V_per_m2": -3.25, "asymmetry": 0, "Vzz_axis": "along c (towards a neighbouring Ir)"}}}, "ground_state": {"method": "r²SCAN", "program": "dft", "energy_above_hull_meV_per_atom": 8, "magnetic_order": "none"}, "notes_on_the_results": {"notes": ["By Löwdin's projections, Sn's valence shell holds 1.36 s and 2.87 p electrons, of which the p orbital along the axis of Vzz holds 0.98 electrons, and the two across it 0.95 each on average. These counts move charge from anions to cations, so they compare only between sites with like neighbours, and to about 0.03 electron. In our tests an imbalance of under 0.2 electron followed the gradient poorly. In a few test crystals an s electron was worth about +3.6 mm/s of shift, and a p electron −0.4."]}, "run_times": {"this_property": ["r²SCAN single point with electric field gradients, 2 runs (10 atoms): 9 s (968 k-points) and 18 s (2,028 k-points) on 16 vCPUs (AMD EPYC).", "r²SCAN single point (10 atoms, 432 k-points): 24 s on 4 vCPUs (AMD EPYC).", "Together these used 8.8 vCPU-minutes."]}}